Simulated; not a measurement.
{"formula": "MnPtGa", "space_group": "P-62m", "property": "magnetic ground state among collinear orders", "method": {"name": "r²SCAN", "program": "dft", "known_error": "On metals of V to Ni other than oxides and halides in our tests, it told rightly whether a magnet has a net moment or is an antiferromagnet in 82 of 96, made strong magnets' net moments 14% too large on average, and gave moments to 13 of 22 that have no magnetic order. Its competing phases and elements may have used any of our builds. Put on one zero, their energies agreed within 0.13 meV per atom in nine of ten, but about one magnetic run in fifty ended in another state."}, "notes": ["The moments are spins alone, and a site's is that within a sphere whose radius is about 0.4 of its atom's shortest bond.", "A label such as Pt1 counts that element's sites, in the structure's order.", "The values with spin–orbit coupling rest on a further run, with no atom moved and the spins started along c. All the others leave it out.", "Moments that are too large can reverse the polarisation's sign, as they do in iron.", "In our tests r²SCAN made most magnetic metals' net moments too large, a few by over half. A weak moment can be several times too large, and even a large one may not be real.", "r²SCAN's large moments on Mn made several metals' volumes over 5% too large in our tests."], "caution": "Some of these results are doubtful; see the notes after them.", "structure": {"cell": {"a": 7.267, "c": 2.976}, "sites": [["Mn", "3f", 0.3774, 0, 0], ["Pt", "1a", 0, 0, 0], ["Pt", "2d", "1/3", "2/3", 0.5], ["Ga", "3g", 0.7063, 0, 0.5]], "relaxed_in": "r²SCAN", "starting_structure": "a calculated one from the Alexandria database"}, "values": {"magnetic_order": "ferromagnetic", "kind_of_order_is_decided_in_this_method": true, "net_moment_μB_per_formula_unit": 4.05, "magnetisation_T": 1.04, "site_moments_μB": {"Mn": 3.96, "Pt1": 0.14, "Pt2": 0.26, "Ga": -0.08}, "spin_polarisation_at_fermi_level_percent": -17, "with_spin_orbit": {"sizes_of_spin_moments_μB": {"Mn": 3.96, "Pt": {"from": 0.14, "to": 0.26}}, "net_spin_moment_μB_per_formula_unit": 4.06}, "without_it_on_the_same_k_points": {"sizes_of_spin_moments_μB": {"Mn": 3.96, "Pt": {"from": 0.13, "to": 0.26}}, "net_spin_moment_μB_per_formula_unit": 4.06}, "list_of_orders": [{"order": "parallel spins", "energy_meV_per_magnetic_atom": 0}, {"order": "spins opposed in all of the Mn–Mn pairs at 2.98 Å and none at 3.95 Å", "energy_meV_per_magnetic_atom": 25}, {"order": "spins opposed in half of the Mn–Mn pairs at 2.98 Å and none at 3.95 Å", "energy_meV_per_magnetic_atom": 28}, {"order": "spins opposed in none of the Mn–Mn pairs at 2.98 Å and 2/3 at 3.95 Å", "energy_meV_per_magnetic_atom": 54}]}, "measured": ["Measured on MnGaPt (P63/mmc): net moment 1.1 μB/atom (saturated by a field of about 0.5 T along c, from 2 to 50 K, by magnetometry, on a single crystal).", "Measured on MnPtGa (Ni2In type, P63/mmc): saturation moment per atom 1.05 μB (powder, magnetometry).", "Measured on MnPtGa (Ni2In type, P63/mmc): saturation moment per atom 0.8767 μB (powder, 4 K, VSM magnetometry).", "Measured on MnGaPt (P63/mmc): saturation moment per atom 1.1 μB (single crystal, 2 K, SQUID-VSM magnetometry)."], "ground_state": {"method": "r²SCAN", "program": "dft", "energy_above_hull_meV_per_atom": 27}, "notes_on_the_results": {"notes": ["By their coarse meshes of k-points, the list's energies can be several meV off.", "The polarisation is averaged over about 0.1 eV, and is negative since it favours the minority spin.", "The crystal lies 27 meV per atom above another structure of this formula, a measured one (COD 1523336) in space group P6_3/mmc.", "This is the lowest state found from nine collinear starts. The list's distances and energies, per Mn, are from rougher runs with fewer k-points, on the structure relaxed from parallel spins. With the two compared states relaxed and with the full k-points, the best other state lies 5.6 meV per Mn higher. The list leaves out further states, from +65 up.", "The best other state, which lay at +25 meV per Mn in the rougher runs, has relaxed into a structure that differs from the ground state's by a strain of up to 4.9% and shifts of up to 0.06 Å. A start with parallel spins that is relaxed from there reaches no clearly lower form."]}}